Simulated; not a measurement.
{"material": "amorphous Ta₃₈Ga₂₆Ti₂₂Si₁₄ oxide", "nominal_atomic_percent": {"Ga": 8.5, "O": 67.32, "Si": 4.58, "Ta": 12.42, "Ti": 7.19}, "how_its_cells_were_made": "The learned potential PET-MAD-S 1.6 cooled 6 melts of about 100 atoms (starting temperature 3800 to 4400 K) at 84 to 96 K/ps, with its pressure corrected to DFT's, to 45% of their starting temperature, and then to 300 K in a few ps. VASP, in r²SCAN+rVV10 without spin, then relaxed each glass's atoms and volume at 0 K. Springs kept the hot anions from pairing. So fast a quench leaves more disorder than a real glass has, and the composition may really crystallise or unmix.", "cell": "Number 2 of 6. One cell's values scatter about the glass's.", "atoms_in_the_cell": {"Ga": 9, "O": 68, "Si": 4, "Ta": 13, "Ti": 7}, "structure": {"method": "A learned potential's quench, last relaxed in r²SCAN+rVV10 by our DFT code.", "cubic_cell_side_angstrom": 11.069, "positions_angstrom": {"Ga": [[8.26, 1.24, 9.26], [6.74, 4.47, 5.28], [1.09, 8.07, 7.38], [5.49, 10.65, 0.94], [10.63, 5.45, 8.51], [0.42, 7.92, 10.47], [7.31, 8.04, 5.46], [5.52, 3.95, 7.8], [1.36, 2.51, 9.25]], "O": [[2.71, 0.89, 9.36], [1.02, 10.78, 1.28], [9.45, 2.26, 1.52], [10.82, 8.97, 3.29], [7.59, 7.94, 7.26], [6.4, 3.56, 3.79], [4.32, 6.36, 10.84], [7.88, 0.83, 6.15], [7.97, 9.59, 4.82], [3.26, 10.05, 0.3], [6.34, 5.69, 8.13], [0.35, 8.77, 5.89], [0.03, 4.87, 6.87], [0.54, 4.0, 1.29], [9.26, 10.94, 9.85], [2.3, 1.75, 2.01], [4.65, 6.91, 2.03], [8.02, 2.7, 10.48], [5.69, 10.37, 5.86], [7.19, 3.33, 6.74], [0.09, 1.73, 10.49], [3.53, 8.29, 9.73], [4.62, 3.11, 1.51], [1.31, 1.93, 4.96], [3.12, 0.2, 6.27], [4.17, 2.12, 4.49], [5.44, 3.22, 9.51], [10.32, 6.29, 2.29], [9.72, 10.75, 1.34], [9.25, 5.09, 0.33], [0.8, 9.7, 9.96], [9.53, 2.84, 5.57], [6.61, 0.94, 8.54], [1.68, 7.35, 0.59], [6.91, 2.15, 1.75], [2.32, 9.38, 7.76], [4.67, 7.9, 7.34], [5.11, 4.61, 6.11], [0.39, 7.12, 8.8], [9.55, 0.51, 3.67], [2.61, 4.91, 2.3], [5.29, 1.11, 10.85], [4.48, 10.43, 8.49], [11.05, 4.02, 9.59], [1.49, 6.99, 3.76], [7.67, 5.99, 5.77], [1.29, 2.42, 7.41], [2.07, 6.74, 6.67], [7.84, 7.0, 1.56], [2.42, 4.02, 5.84], [3.85, 6.17, 4.56], [5.43, 8.79, 0.72], [5.87, 7.92, 4.35], [3.89, 5.37, 8.23], [6.46, 7.31, 9.96], [6.82, 0.74, 3.79], [4.27, 2.38, 7.48], [8.88, 5.77, 8.34], [3.25, 8.82, 5.1], [2.54, 3.33, 10.45], [1.63, 10.6, 3.71], [9.85, 7.71, 0.06], [3.16, 8.88, 2.49], [7.27, 10.67, 1.29], [9.23, 2.11, 8.01], [0.33, 4.38, 4.19], [6.45, 4.92, 0.55], [4.52, 0.35, 2.33]], "Si": [[8.44, 2.25, 6.63], [7.11, 10.9, 5.15], [9.32, 6.57, 1.05], [7.71, 6.34, 7.47]], "Ta": [[2.72, 3.33, 1.22], [10.16, 3.43, 0.22], [6.29, 3.12, 0.19], [4.09, 9.63, 6.6], [3.45, 8.03, 0.7], [6.16, 6.89, 0.7], [0.26, 3.37, 5.85], [4.81, 6.89, 8.98], [0.87, 5.5, 2.85], [4.84, 1.2, 8.97], [8.31, 0.81, 2.23], [3.36, 5.54, 6.25], [2.93, 1.98, 5.9]], "Ti": [[10.72, 11.01, 10.84], [1.25, 8.75, 4.37], [10.93, 10.66, 2.86], [2.68, 10.87, 2.14], [4.26, 7.7, 3.74], [2.68, 10.11, 9.47], [5.47, 2.15, 3.17]]}}, "density": {"method": "The volume that VASP's r²SCAN+rVV10 gave after the learned potential's quench.", "known_error": "It was 4% from the measured density (root mean square) in 45 oxide glasses and dense films.", "g_per_cm3": 5.53}, "thermal_conductivity": {"method": "Calculated by the harmonic theory of Allen and Feldman, in r²SCAN+rVV10 without spin, by our plane-wave PAW DFT code. That relaxed the cell's atoms again at its volume, to 0.003 eV/Å, and found its force constants by perturbation theory, at 500 eV and Γ. They were interpolated to 4×4×4 wavevectors, with the long-ranged forces of the Born charges. A mode's diffusivity sums its couplings to the others by the heat flux, and we gave that sum's delta function a Gaussian's standard deviation of 1.2 meV, which is four spacings of the lower half of the modes. The modes have Bose–Einstein statistics, and the structure is frozen at every temperature. Anharmonicity, the long free paths of sound waves, any electrons' heat and a film's interfaces are left out.", "known_error": "It usually reads low, and it failed its check on films. For about 55 bulk oxide glasses at room temperature, it gave a median 0.8 of the measured value, and 0.65 to 1.1 for eight in ten. About a quarter of those were measured as diffusivities, which we multiplied by our own heat capacities. For 19 oxide and nitride films the median was 0.8 too, but that range was 0.5 to 1.6, and it predicted the changes between one laboratory's films no better than assuming none. In–Zn and In–Ga–Zn oxides read 0.45 to 0.75, and no oxide of Hf or Zr could be checked. Other temperatures are nearly unchecked, and the cold values can be much lower still, as Si₃N₄'s was at 100 K.", "at_300_k_w_per_m_k": 0.678, "along_x_y_and_z_at_300_k_w_per_m_k": [0.65, 0.666, 0.719], "by_temperature_w_per_m_k": {"100 K": 0.347, "150 K": 0.472, "200 K": 0.562, "250 K": 0.629, "300 K": 0.678, "400 K": 0.744, "500 K": 0.783, "600 K": 0.807}}, "dielectric_response": {"method": "Perturbation theory in r²SCAN+rVV10 by our DFT code, on a shifted 2×2×2 mesh, with the ions' part from the harmonic modes at Γ. One soft mode can dominate that part in a cell.", "known_error": "These weren't themselves checked against measurements. In 356 oxide cells both constants were a median 2% above those of a method in VASP, whose static constant erred by about 25% against measured oxides. That one was 1.6 to 1.8 times too high for five of nine films with much La or Zr, and only 0.4 to 0.6 of the four highest measured constants, those of Nb₂O₅, SrTa₂O₆, LaLuO₃ and a bismuth borate.", "electronic_dielectric_constant": 3.85, "static_dielectric_constant": 13.8, "mean_born_charges_e": {"Ga": 3.18, "O": -2.24, "Si": 3.73, "Ta": 5.82, "Ti": 4.71}}, "run_times": ["r²SCAN+rVV10 relaxation, perturbation theory with a field and Allen–Feldman sums in our DFT code (101 atoms): 648 s on 16 vCPUs (AMD EPYC)."]}